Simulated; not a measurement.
{"formula": "Ca2Au4Ga3Sn", "space_group": "P-4m2", "property": "Bader charges", "method": {"name": "r²SCAN, with Bader's analysis of the density", "program": "our DFT code", "known_error": "In our tests on over 100 crystals, our DFT code's and VASP's mean charges of an element differed by 0.01 e in the median, and by about 0.3 e at most, in perchlorates, where our DFT code's match a calculation with all the electrons."}, "notes": ["Sites are numbered by element in the order of the structure's list, and are given only where an element's atoms differ by 0.05 e or more.", "A Bader charge is not an oxidation state: in a salt it's usually smaller, and in an alloy it also counts how the atoms share the space.", "Our own script averages the atoms' charges, and gives any maximum of the density on a bond between two like atoms of a non-metal or metalloid to those atoms.", "Electrons between the atoms, as in an electride, count as an atom's unless the density has a maximum there.", "The values leave out spin–orbit coupling."], "structure": {"cell": {"a": 4.417, "c": 10.877}, "sites": [["Ca", "2g", 0, 0.5, 0.2387], ["Au", "1a", 0, 0, 0], ["Au", "1b", 0.5, 0.5, 0], ["Au", "2g", 0, 0.5, 0.6486], ["Ga", "1c", 0.5, 0.5, 0.5], ["Ga", "2g", 0, 0.5, 0.8771], ["Sn", "1d", 0, 0, 0.5]], "relaxed_in": "r²SCAN", "starting_structure": "a calculated one from the Alexandria database"}, "values": {"mean_charges_e": {"Ca": 1.47, "Au": -1.08, "Ga": 0.35, "Sn": 0.35}, "charges_of_unlike_sites_e": {"Au1": -0.9, "Au2": -0.9, "Au3": -1.26, "Ga1": 0.26, "Ga2": 0.39}, "mean_basin_volumes_Å3": {"Ca": 14.8, "Au": 27.3, "Ga": 16.9, "Sn": 22.9}}, "ground_state": {"method": "r²SCAN", "program": "our DFT code", "energy_above_hull_meV_per_atom": 16, "magnetic_order": "none"}, "run_times": {"this_property": ["Our DFT code, r²SCAN single point with Bader charges (10 atoms, 384 k-points): 42 s on 4 vCPUs (AMD EPYC)."]}}